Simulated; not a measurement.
{"formula": "CaCuN", "space_group": "C2/c", "property": "effective masses", "method": {"name": "r²SCAN without spin–orbit coupling or phonons, as the bare bands' conductivity masses, averaged over each edge's carriers at 300 K", "program": "The DFT code and BoltzTraP2 26.3.1"}, "notes": ["A carrier's mass is the harmonic mean over directions.", "The distance to the next band is the least at one k-point, among the states within 0.1 eV of the edge.", "Coordinates of k are in the reciprocal axes of the conventional cell."], "caution": "Some of these results are doubtful; see the notes after them.", "structure": {"cell": {"a": 13.319, "b": 5.149, "c": 8.356, "beta": 104.31}, "sites": [["Ca", "4e", 0, 0.257, 0.25], ["Ca", "8f", 0.169, 0.2389, 0.6232], ["Cu", "4c", 0.25, 0.25, 0], ["Cu", "8f", 0.0676, 0.26, 0.9213], ["N", "4a", 0, 0, 0], ["N", "8f", 0.1634, 0.4973, 0.3735]], "relaxed_in": "r²SCAN", "starting_structure": "a guess, made by putting other elements into another crystal's structure, and relaxing or resizing it with learned potentials"}, "values": {"electron_mass_mₑ": 0.35, "electron_masses_by_direction_mₑ": {"at 7° from a": 0.18, "along b": 0.43, "at 7° from the normal to the ab plane": 1.8}, "electron_density_of_states_mass_mₑ": 0.45, "effective_density_of_conduction_states_at_300_K_per_cm3": 7.5e+18, "conduction_bottom_at": "zone-boundary point k = (1, 0, 0)", "distance_to_the_next_conduction_band_eV": 0.19, "hole_mass_mₑ": 0.61, "hole_masses_by_direction_mₑ": {"at 6° from the normal to the bc plane": 0.23, "along b": 3.4, "at 6° from c": 3.8}, "hole_density_of_states_mass_mₑ": 1.2, "effective_density_of_valence_states_at_300_K_per_cm3": 3.2e+19, "valence_top_at": "zone-boundary point k = (1, 0, 0)", "distance_to_the_next_valence_band_eV": 0.07}, "ground_state": {"method": "r²SCAN", "program": "dft", "energy_above_hull_meV_per_atom": 27, "magnetic_order": "none"}, "notes_on_the_results": {"notes": ["The gap of these bands, 0.75 eV, is well under HSE06's with spin–orbit coupling, 1.50, so a light band's mass is probably too light.", "The remaining notes are on the crystal's structure and ground state.", "The crystal lies 27 meV per atom above another structure of this formula, one from Alexandria in space group P4_2/mmc.", "At its size, the gap in r²SCAN is typically 20 to 40% too narrow, by our tests, and can be under half the real one."], "on_the_method": {"known_error": "These bands' gap is far from HSE06's, which our tests don't cover, and a light band's mass can then be off by a factor of two or more."}}, "run_times": {"this_property": ["r²SCAN single point with band energies, 6 runs (18 atoms, 100 k-points): from 14 s (bands at 57 k-points) to 44 s (bands at 320 k-points) on 16 vCPUs (AMD EPYC), summing to 2.9 min.", "BoltzTraP2, band interpolation and Boltzmann transport (18 atoms, 7 bands, 611 irreducible k-points): 30 s on 4 vCPUs (AMD EPYC).", "Together these used 48 vCPU-minutes."]}}